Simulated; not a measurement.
{"formula": "Sr3Sn2O7", "space_group": "Cmcm", "property": "large polarons", "method": {"name": "r²SCAN, by Fröhlich's model and Feynman's solution of it, from the band masses, the Born charges and the vibrations at Γ", "program": "dft", "known_error": "In our tests on six simple semiconductors and halides, the electrons' coupling lay within 20% of the value that follows from measurements in five (listed by Devreese, arXiv:cond-mat/0004497) and was half of it in CuCl (whose measured phonon we took from memory), and holes, edges of d or f bands and compounds of Pb, Bi or Po weren't tested."}, "notes": ["Spin–orbit coupling is left out. Where the edge is made of the p, d or f levels of Sn, it can change a mass severalfold, and the other values change with the mass.", "Masses are in electron masses, at the polar phonons' energy from each band edge, and α is the Fröhlich coupling. The model leaves out short-range forces, which can trap a carrier whatever its α.", "Here k is in the reciprocal vectors of the cell that is given.", "The remaining notes are on the crystal's structure and ground state.", "The gap in r²SCAN is typically 20 to 30% too narrow, by our tests."], "caution": "Some of these results are doubtful; see the notes after them.", "structure": {"cell": {"a": 20.539, "b": 5.798, "c": 5.722}, "sites": [["Sr", "4c", 0, 0.2468, 0.25], ["Sr", "8g", 0.1868, 0.2388, 0.25], ["Sn", "8g", 0.0985, 0.7489, 0.25], ["O", "4c", 0, 0.6832, 0.25], ["O", "8e", 0.0842, 0, 0], ["O", "8e", 0.3897, 0, 0], ["O", "8g", 0.197, 0.8038, 0.25]], "relaxed_in": "r²SCAN", "starting_structure": "a calculated one from the Materials Project"}, "values": {"electron_frohlich_coupling": null, "electron_polaron_binding_meV": null, "electron_polaron_mass_m_e": null, "hole_frohlich_coupling": null, "hole_polaron_binding_meV": null, "hole_polaron_mass_m_e": null, "mean_longitudinal_polar_phonon_meV": null}, "ground_state": {"method": "r²SCAN", "program": "dft", "energy_above_hull_meV_per_atom": 1, "magnetic_order": "none"}, "notes_on_the_results": {"notes": ["A vibration at Γ is imaginary, at 55i cm⁻¹, so the crystal would distort. That vibration's kinetic energy is 57% O and 43% Sr.", "ε∞ is 3.76. What follows is for the undistorted crystal, and leaves out any vibration that stays imaginary with the long wave's own field. By the others, 1/ε∞ − 1/ε₀, as a mean over directions, is 0.206. The longitudinal polar modes that screen most lie between 23 and 90 meV. One mean stands for them only roughly. Of all this, only ε∞ counts as a value.", "Electrons, at Γ: the conductivity mass is 0.41, and α uses ⟨√m⟩² = 0.42. Summed over the polar modes, α is 2.14, and with a mean phonon of 55 meV the length √(ħ/2mω) is 12.8 Å. The polaron is bound by 122 meV, and its mass is 0.63. None of these numbers for the electrons counts as a value, since the crystal would distort.", "Holes, at the zone-boundary point k = (0.5, 0.5, 0.5): the conductivity mass is 4.0, and α uses ⟨√m⟩² = 8.7, over 2 bands. Summed over the polar modes, α is 9.73, and with a mean phonon of 55 meV the length √(ħ/2mω) is 2.8 Å. The polaron is bound by 717 meV, and its mass is 460. The bands' mixing, which is left out, would make the polaron heavier. By direction and band, the masses run from about 2.4 to 330 or more, so one mass stands for them only roughly. The polaron's binding and mass are unsure, since so strongly coupled a carrier may well trap itself and hop, which a large polaron's model doesn't describe. Another valley, 0.11 eV further from the gap, is left out. None of these numbers for the holes counts as a value, since the crystal would distort, and since in some directions their band turns back short of the energy at which its mass is fitted, which can make the conductivity mass several times too light."]}, "run_times": {"this_property": ["r²SCAN DFPT Γ-point phonons, permittivity and Born charges with their ground state (24 atoms, 32 k-points, 64-point k-mesh for the field's response in a reduced basis): 20 min on 16 vCPUs (Intel Xeon).", "r²SCAN single point with band energies, 2 runs (24 atoms, 32 k-points): 19 s (bands at 56 k-points) and 21 s (bands at 91 k-points) on 16 vCPUs.", "r²SCAN single point with band energies, 2 runs (24 atoms, 32 k-points, bands at 6 k-points): 11 s each on 4 vCPUs (AMD EPYC).", "Together these used 5.6 vCPU-hours."]}}